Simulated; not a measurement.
{"formula": "Ba2ZnGe2O7", "space_group": "P-42_1m", "property": "spin–orbit splittings at the band edges", "method": {"name": "r²SCAN with spin–orbit coupling", "program": "dft", "known_error": "In our tests on 11 semiconductors with no atom heavier than tellurium, r²SCAN's split-off energies were typically 5% under the measured ones (in Carrier and Wei, arXiv:cond-mat/0403409), while its gaps are usually too narrow, and its spin splittings have had only one test against measurement (Sakano et al., arXiv:1205.3005)."}, "notes": ["The bands, and so the gap, were made self-consistent with spin–orbit coupling, with no atom moved.", "Coordinates of k are in the reciprocal axes of the conventional cell.", "The remaining notes are on the crystal's structure and ground state.", "The gap in r²SCAN is typically 20 to 30% too narrow, by our tests."], "structure": {"cell": {"a": 8.364, "c": 5.575}, "sites": [["Ba", "4e", 0.1652, 0.6652, 0.4923], ["Zn", "2a", 0, 0, 0], ["Ge", "4e", 0.3587, 0.8587, 0.0387], ["O", "2c", 0, 0.5, 0.842], ["O", "4e", 0.3614, 0.8614, 0.7295], ["O", "8f", 0.0798, 0.183, 0.8134]], "relaxed_in": "r²SCAN", "starting_structure": "a calculated one from the Materials Project"}, "values": {"r²SCAN_gap_without_the_coupling_eV": 3.78, "r²SCAN_gap_with_the_coupling_eV": 3.78, "valence_top_at": "near k = (0.02, 0, 0.5)", "conduction_bottom_at": "Γ", "valence_spin_splitting_meV": 1, "valence_spin_splitting_coefficient_α_eV_Å": "under 0.05", "conduction_spin_splitting_meV": 0, "conduction_spin_splitting_coefficient_α_eV_Å": "under 0.05"}, "ground_state": {"method": "r²SCAN", "program": "dft", "energy_above_hull_meV_per_atom": 0, "magnetic_order": "none"}, "notes_on_the_results": {"notes": ["Without the coupling, neither edge is a threefold level that lies clear of the other bands, so no split-off energy is given.", "Spins at the valence edge: the band's two branches lie within 1 meV of each other. Near Z they have no splitting that is linear in k, or one with a coefficient under 0.05 eV Å.", "Spins at the conduction edge: the band's two branches lie within 1 meV of each other. Near Γ they have no splitting that is linear in k, or one with a coefficient under 0.05 eV Å."]}, "run_times": {"this_property": ["r²SCAN+SOC single point with band energies (24 atoms, 24 k-points, with a search for the band edges): 11 min on 16 vCPUs (Intel Xeon)."]}}